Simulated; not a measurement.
{"material": "amorphous TiO₂", "defect": "Ni in place of Ti", "method": "These results are calculated by density functional theory, in the hybrid HSE06 unless a key names another functional. The film is modelled by 6 periodic cells, with no surface, which were chosen from 8 for a low energy and a wide gap. First the learned potential PET-MAD-S 1.6 quenched them from the melt at about 50 K/ps, with springs to keep hot anions from pairing. r²SCAN then aged each by keeping whichever of over 100 local disturbances lowered it, and r²SCAN+rVV10 relaxed it to zero stress. Plain r²SCAN then relaxed its atoms once more. Each site is a random Ti atom of a cell. The film only relaxes about the defect, and isn't melted or annealed with it, so an impurity that was there during growth may be bonded otherwise. Our plane-wave PAW DFT code relaxed each charge at fixed volume and spin, first in r²SCAN (500 eV) from distorted starts and from the neighbouring charges' structures, and then in HSE06 (450 eV) from the best of those, at Γ. Spin–orbit coupling and zero-point motion are left out. Charged cells have Kumagai and Oba's correction, and vertical levels that of Gake et al., both in our own code, with the film's dielectric constants from perturbation theory in r²SCAN, at Γ in one to three of its cells.", "known_error": "In our tests, mostly on vacancies, H and main-group guests in oxides and nitrides, a site's thermodynamic level in HSE06 moved by 0.05 eV in VASP at the same structures (root mean square), by 0.2 in a cell four times as large, and by 0.2 with 60% more starts, which moved a mean of six sites by 0.1. Most hardly moved, and a few by 1 eV or more. Those starts moved HSE06's vertical levels by 0.4 eV, and formation energies in both HSE06 and r²SCAN by 0.2, apart from two sites in Si₃N₄. Where we compared them, HSE06's gaps of such cells lay from about 1.5 eV under measured ones (SiO₂ and AlN) to about 1 over (Nb₂O₅), so whether a level near an edge is in a real film's gap isn't settled.", "check_against_measurements": "In HSE06, eleven vertical levels in amorphous oxides were 0.9 eV from measured absorption, photoemission and detrapping energies (root mean square), which misses our bar of 0.6, though an absorption also has the attraction that these leave out. The error in a change was 1.2 eV, against 2.1 for predicting none. HSE06's thermodynamic levels in two silicate glasses failed against redox potentials in melts: under 80% of pairs were in order, and changes were worse than predicting none. A melt compensates each charge and these cells don't, and the errors follow the defect's charge, by about 1 eV for each unit.", "definitions": "A level is the Fermi level at which two relaxed charges are equal in energy, whatever barrier lies between them. A vertical level keeps the atoms of its first charge, and has no attraction between electron and hole. Each method's edges are its own highest filled and lowest empty levels of the same cell with nothing added. They can be tail states, and they and the film's own traps can lie on the miscoordinated atoms that a fast quench leaves. U is the level at which a charge gains an electron less that at which it loses one. It is given only at sites where every carrier is on or beside the defect, and the spin on the Ni changes in both steps with no bond between anions made or broken, so its mean needn't be the difference of the mean levels. A carrier counts as spread if under about half of it lies in a sphere of 15 atoms' volume. So small a cell can't hold a shallow, hydrogen-like state. A state with no unpaired electron is spin-restricted. Each method has its own state of each charge, which is the lowest that it found, except that one with a spread carrier has to be 0.7 eV lower to count, and one with a carrier trapped elsewhere 0.5 eV. Charges that weren't tried can be lower, as the film itself can trap further carriers. A bond is any contact within 0.45 Å of the covalent radii's sum that no third atom bridges at over 80°. Formation energies have the Fermi level at the method's own valence edge, and exchange atoms with fcc Ni and ω-Ti. They leave out what the glass itself gained, where undoing the defect shows a gain. If the Ni held all the change, its formal valence would be the charge plus 4. An atom's spin or share is that in its Voronoi cell.", "charges_tried": ["+1", "0", "−1", "−2", "−3"], "site": "1 of 6", "place_angstrom": [1.29, 10.05, 4.34], "bonds_of_the_Ti_that_was_there_in_r2scan": "O at 1.87, O at 1.89, O at 1.91, O at 1.99, O at 2.06, O at 2.20 Å", "the_host_cells_atoms_by_number_of_bonds_in_r2scan": {"O": {"2": 14, "3": 55, "4": 3}, "Ti": {"4": 1, "5": 11, "6": 22, "7": 2}}, "structure_before_relaxing_made_from_the_r2scan_host": {"lattice_angstrom": [[10.664, 0.099, 0.021], [0.099, 10.546, 0.112], [0.021, 0.118, 11.075]], "positions_angstrom": {"O1": [8.8, 3.4, 10.56], "O2": [9.72, 7.33, 10.16], "O3": [4.75, 6.49, 8.78], "O4": [3.1, 1.81, 10.62], "O5": [5.94, 9.86, 2.09], "O6": [5.13, 2.06, 8.07], "O7": [6.82, 10.5, 8.27], "O8": [3.29, 4.92, 2.75], "O9": [7.16, 10.32, 5.16], "O10": [10.29, 5.09, 1.02], "O11": [1.79, 2.48, 8.04], "O12": [2.86, 7.14, 7.31], "O13": [4.77, 0.85, 5.67], "O14": [10.26, 10.37, 5.11], "O15": [7.7, 7.9, 4.35], "O16": [4.46, 7.49, 2.28], "O17": [3.17, 9.18, 0.49], "O18": [6.52, 1.99, 11.0], "O19": [8.03, 10.03, 11.21], "O20": [10.56, 7.24, 7.83], "O21": [1.97, 7.42, 9.89], "O22": [2.68, 9.36, 2.98], "O23": [3.44, 0.05, 8.22], "O24": [3.84, 6.53, 4.94], "O25": [1.55, 10.35, 9.68], "O26": [4.18, 1.03, 3.21], "O27": [5.15, 9.0, 4.48], "O28": [8.65, 10.0, 3.05], "O29": [1.54, 6.83, 1.8], "O30": [9.84, 3.79, 7.91], "O31": [1.67, 1.27, 3.7], "O32": [7.6, 3.96, 4.65], "O33": [9.68, 2.14, 3.57], "O34": [9.09, 7.87, 1.73], "O35": [2.23, 4.7, 11.14], "O36": [9.08, 6.11, 3.54], "O37": [8.79, 5.57, 6.03], "O38": [9.51, 9.46, 8.94], "O39": [1.17, 9.17, 7.6], "O40": [0.3, 9.16, 2.86], "O41": [4.83, 3.27, 4.34], "O42": [8.1, 3.45, 1.87], "O43": [4.47, 4.78, 6.66], "O44": [0.3, 9.07, 0.34], "O45": [8.47, 1.62, 6.17], "O46": [6.2, 7.94, 11.08], "O47": [2.41, 3.32, 5.16], "O48": [3.74, 4.14, 9.2], "O49": [6.92, 1.63, 3.42], "O50": [5.19, 10.28, 10.47], "O51": [0.47, 2.68, 10.43], "O52": [5.61, 3.86, 1.54], "O53": [7.49, 5.64, 0.33], "O54": [6.21, 4.44, 9.73], "O55": [10.56, 7.53, 4.98], "O56": [2.18, 8.62, 5.2], "O57": [6.32, 6.72, 5.97], "O58": [9.71, 1.13, 1.04], "O59": [5.24, 8.75, 7.02], "O60": [1.5, 4.92, 8.7], "O61": [6.12, 5.5, 3.34], "O62": [4.41, 6.05, 11.19], "O63": [0.78, 4.79, 3.56], "O64": [0.85, 3.05, 1.94], "O65": [8.29, 8.88, 6.92], "O66": [8.31, 1.38, 9.09], "O67": [10.45, 3.67, 5.52], "O68": [1.2, 5.61, 6.14], "O69": [10.38, 1.09, 7.86], "O70": [7.39, 6.85, 8.74], "O71": [2.15, 0.57, 5.9], "O72": [7.06, 3.81, 7.34], "Ti73": [9.82, 2.92, 1.1], "Ti74": [3.1, 5.91, 9.79], "Ti75": [6.64, 3.42, 3.13], "Ti76": [5.33, 3.8, 8.12], "Ti77": [3.32, 10.65, 10.24], "Ti78": [4.73, 5.55, 1.94], "Ti79": [8.93, 7.76, 8.34], "Ti80": [7.44, 5.97, 4.61], "Ti81": [0.98, 4.05, 7.27], "Ti82": [3.41, 1.68, 4.71], "Ti83": [3.72, 8.1, 3.95], "Ti84": [9.38, 8.11, 3.58], "Ti85": [5.81, 10.7, 3.7], "Ti86": [1.64, 8.59, 1.57], "Ti87": [0.62, 2.85, 3.87], "Ti88": [0.65, 8.61, 9.5], "Ti89": [4.6, 6.89, 6.95], "Ti90": [9.83, 2.5, 9.2], "Ti91": [6.24, 6.41, 10.04], "Ti92": [1.54, 0.41, 7.6], "Ti93": [1.39, 4.95, 1.73], "Ti94": [1.28, 7.54, 6.52], "Ti95": [9.12, 6.42, 0.58], "Ti96": [3.77, 4.58, 4.9], "Ti97": [5.05, 0.29, 7.38], "Ti98": [10.35, 5.62, 4.93], "Ti99": [9.4, 9.91, 1.3], "Ti100": [5.06, 8.83, 0.93], "Ti101": [8.68, 0.77, 4.37], "Ti102": [2.23, 3.2, 9.84], "Ti103": [8.46, 3.6, 6.33], "Ti104": [6.75, 8.65, 5.86], "Ti105": [7.0, 3.58, 0.18], "Ti106": [6.84, 0.49, 10.09], "Ti107": [8.76, 10.77, 7.73], "Ni108": [1.29, 10.05, 4.34]}}, "gap_in_hse06_ev": 4.27, "gap_in_r2scan_ev": 3.01, "levels": [{"charges": "+1/0", "above_valence_edge_in_hse06_ev": 1.13, "below_conduction_edge_in_hse06_ev": 3.14, "above_valence_edge_in_r2scan_ev": 0.91}, {"charges": "0/−1", "above_valence_edge_in_hse06_ev": 2.15, "below_conduction_edge_in_hse06_ev": 2.12, "above_valence_edge_in_r2scan_ev": 0.79}, {"charges": "−1/−2", "above_valence_edge_in_hse06_ev": 1.23, "below_conduction_edge_in_hse06_ev": 3.04, "above_valence_edge_in_r2scan_ev": 0.99}, {"charges": "−2/−3", "above_valence_edge_in_hse06_ev": 3.57, "below_conduction_edge_in_hse06_ev": 0.7, "above_valence_edge_in_r2scan_ev": 3.29, "notes_on_hse06": ["Here a carrier lies mainly on the film's atoms beyond the defect's first neighbours at charge −3, in a trap that the film has anyway or that the defect made."]}, {"charges": "0/−2", "above_valence_edge_in_hse06_ev": 1.69, "below_conduction_edge_in_hse06_ev": 2.58, "above_valence_edge_in_r2scan_ev": 0.89}], "vertical_levels": [{"from_charge": "+1", "to_charge": "0", "above_valence_edge_in_hse06_ev": 2.32, "below_conduction_edge_in_hse06_ev": 1.95}, {"from_charge": "0", "to_charge": "+1", "above_valence_edge_in_hse06_ev": 0.06, "below_conduction_edge_in_hse06_ev": 4.21}, {"from_charge": "−1", "to_charge": "−2", "above_valence_edge_in_hse06_ev": 2.51, "below_conduction_edge_in_hse06_ev": 1.76}, {"from_charge": "−2", "to_charge": "−1", "above_valence_edge_in_hse06_ev": 0.18, "below_conduction_edge_in_hse06_ev": 4.09}], "states_in_hse06": [{"charge": "+1", "unpaired_electrons": 1, "carriers": "on or beside the defect", "lowest_of_the_charges_tried_at_fermi_levels": "below 1.13 eV", "formation_energy_in_r2scan_ev": 7.33, "correction_included_in_hse06_ev": 0.03, "bonds_of_the_added_Ni": "O at 1.82, O at 1.85, O at 1.93, O at 1.96, O at 2.06, O at 2.20 Å", "new_bonds_between_anions": ["O31–O71 at 1.42 Å"], "atoms_with_most_spin": [{"atom": "Ni108", "spin": 0.98}], "other_minima": [{"uncorrected_energy_over_this_in_hse06_ev": 0.02, "unpaired_electrons": 3}, {"uncorrected_energy_over_this_in_hse06_ev": 0.17, "unpaired_electrons": 3}, {"uncorrected_energy_over_this_in_hse06_ev": 0.31, "unpaired_electrons": 3}, {"uncorrected_energy_over_this_in_hse06_ev": 0.53, "unpaired_electrons": 1}], "unpaired_electrons_tried_in_either_method": [1, 3, 5], "starts": {"HSE06": 6, "r²SCAN": 33}, "largest_force_ev_per_angstrom": 0.013, "relaxed_positions_of_atoms_that_moved_over_0.15_angstrom": {"O2": [9.91, 7.07, 10.47], "O3": [5.09, 6.35, 8.76], "O4": [2.89, 1.68, 10.36], "O5": [5.86, 9.96, 1.96], "O6": [5.14, 2.27, 8.08], "O8": [3.21, 4.45, 2.1], "O10": [10.29, 4.88, 1.12], "O11": [1.65, 2.33, 7.95], "O12": [2.94, 7.04, 8.06], "O13": [4.83, 1.0, 5.71], "O14": [9.9, 9.97, 5.06], "O16": [4.53, 7.52, 2.14], "O17": [3.1, 9.31, 0.65], "O20": [10.93, 7.41, 7.99], "O21": [1.98, 7.33, 10.3], "O22": [2.47, 8.87, 3.47], "O23": [3.4, 0.19, 8.06], "O24": [3.89, 5.96, 3.85], "O25": [1.57, 9.84, 9.23], "O28": [8.53, 10.05, 2.96], "O30": [9.74, 3.52, 7.79], "O31": [1.51, 1.01, 4.47], "O32": [7.75, 4.14, 4.71], "O33": [9.74, 2.04, 3.8], "O35": [2.07, 4.73, 10.92], "O37": [9.05, 6.19, 6.26], "O38": [9.47, 9.15, 8.87], "O39": [1.44, 9.25, 6.39], "O40": [0.29, 9.32, 2.82], "O41": [4.57, 3.46, 4.52], "O43": [4.37, 5.0, 6.7], "O46": [6.12, 7.99, 10.9], "O47": [2.19, 3.31, 5.22], "O50": [5.07, 10.31, 10.37], "O52": [5.76, 3.88, 1.62], "O55": [10.88, 7.63, 4.72], "O56": [3.37, 7.45, 5.72], "O57": [6.17, 6.79, 5.88], "O60": [1.23, 4.68, 8.53], "O61": [6.37, 5.58, 3.25], "O64": [0.89, 2.89, 2.11], "O66": [8.48, 1.14, 9.24], "O67": [10.3, 3.91, 5.5], "O68": [1.46, 5.6, 6.07], "O69": [10.38, 0.8, 7.66], "O70": [7.76, 6.79, 8.79], "O71": [2.21, 0.95, 5.71], "O72": [7.01, 3.97, 7.25], "Ti73": [9.98, 2.87, 1.0], "Ti74": [3.22, 5.93, 9.92], "Ti75": [6.92, 3.52, 3.08], "Ti76": [5.4, 4.04, 8.13], "Ti77": [3.22, 10.57, 10.11], "Ti78": [4.66, 5.46, 2.04], "Ti79": [9.02, 7.4, 7.7], "Ti81": [0.91, 3.81, 7.09], "Ti82": [3.58, 1.87, 4.71], "Ti83": [3.9, 7.87, 3.93], "Ti84": [9.36, 8.26, 3.62], "Ti88": [0.51, 8.18, 9.82], "Ti89": [4.67, 7.1, 7.1], "Ti91": [6.5, 6.46, 10.03], "Ti92": [1.46, 0.17, 7.46], "Ti94": [1.73, 7.33, 6.79], "Ti95": [9.2, 6.31, 0.85], "Ti96": [3.48, 4.74, 5.16], "Ti97": [5.07, 0.57, 7.44], "Ti98": [10.48, 5.83, 4.87], "Ti102": [2.15, 3.27, 9.64], "Ti103": [8.43, 3.39, 6.33], "Ti104": [6.62, 8.75, 5.74], "Ti107": [8.81, 10.44, 7.89], "Ni108": [0.95, 9.45, 4.51]}}, {"charge": "0", "unpaired_electrons": 2, "carriers": "on or beside the defect", "lowest_of_the_charges_tried_at_fermi_levels": "above 1.13 eV and below 1.69 eV", "formation_energy_in_r2scan_ev": 8.23, "bonds_of_the_added_Ni": "O at 2.00, O at 2.02, O at 2.07, O at 2.08, O at 2.11, O at 2.13 Å", "new_bonds_between_anions": ["O31–O71 at 1.43 Å"], "atoms_with_most_spin": [{"atom": "Ni108", "spin": 1.74}], "other_minima": [{"uncorrected_energy_over_this_in_hse06_ev": 1.28, "unpaired_electrons": 4, "carriers": "some trapped elsewhere in the film"}, {"uncorrected_energy_over_this_in_hse06_ev": 1.47, "unpaired_electrons": 0}], "unpaired_electrons_tried_in_either_method": [0, 2, 4], "starts": {"HSE06": 3, "r²SCAN": 46}, "largest_force_ev_per_angstrom": 0.022, "relaxed_positions_of_atoms_that_moved_over_0.15_angstrom": {"O2": [9.9, 7.08, 10.46], "O3": [5.17, 6.29, 8.68], "O4": [2.92, 1.71, 10.4], "O5": [5.85, 9.97, 1.93], "O6": [5.18, 2.31, 8.09], "O8": [3.21, 4.45, 2.05], "O9": [7.04, 10.41, 5.09], "O10": [10.29, 4.88, 1.11], "O11": [1.65, 2.35, 7.97], "O12": [2.97, 7.04, 8.08], "O13": [4.81, 1.04, 5.74], "O14": [9.8, 10.04, 5.17], "O16": [4.61, 7.5, 2.11], "O17": [3.11, 9.3, 0.63], "O20": [10.92, 7.37, 7.98], "O21": [1.96, 7.34, 10.3], "O22": [2.52, 8.83, 3.34], "O23": [3.42, 0.23, 8.08], "O24": [3.87, 5.95, 3.81], "O25": [1.59, 9.88, 9.29], "O28": [8.53, 10.06, 2.98], "O30": [9.75, 3.55, 7.81], "O31": [1.51, 1.01, 4.5], "O32": [7.76, 4.15, 4.69], "O33": [9.74, 2.06, 3.83], "O35": [2.06, 4.73, 10.91], "O37": [9.03, 6.19, 6.23], "O38": [9.5, 9.16, 8.8], "O39": [1.48, 9.24, 6.57], "O40": [0.23, 9.27, 2.73], "O41": [4.51, 3.48, 4.49], "O42": [8.24, 3.4, 1.84], "O43": [4.35, 5.0, 6.67], "O45": [8.33, 1.68, 6.19], "O46": [6.11, 7.99, 10.84], "O47": [2.17, 3.31, 5.26], "O49": [6.78, 1.77, 3.42], "O50": [5.09, 10.31, 10.36], "O52": [5.77, 3.88, 1.6], "O55": [10.88, 7.67, 4.76], "O56": [3.36, 7.44, 5.69], "O57": [6.15, 6.79, 5.84], "O60": [1.27, 4.71, 8.51], "O61": [6.38, 5.58, 3.24], "O64": [0.89, 2.9, 2.11], "O65": [8.14, 8.81, 6.85], "O66": [8.48, 1.14, 9.22], "O67": [10.3, 3.93, 5.51], "O68": [1.47, 5.6, 6.06], "O69": [10.38, 0.85, 7.72], "O70": [7.8, 6.78, 8.79], "O71": [2.21, 0.95, 5.74], "O72": [7.01, 4.04, 7.24], "Ti73": [9.98, 2.88, 0.97], "Ti74": [3.18, 5.91, 9.92], "Ti75": [6.93, 3.53, 3.07], "Ti76": [5.41, 4.11, 8.12], "Ti79": [9.02, 7.41, 7.68], "Ti81": [0.93, 3.84, 7.08], "Ti82": [3.57, 1.88, 4.72], "Ti83": [3.9, 7.86, 3.88], "Ti84": [9.39, 8.29, 3.61], "Ti85": [5.77, 10.76, 3.55], "Ti88": [0.49, 8.18, 9.8], "Ti89": [4.68, 7.09, 7.07], "Ti91": [6.51, 6.44, 10.02], "Ti92": [1.48, 0.17, 7.52], "Ti94": [1.75, 7.35, 6.82], "Ti95": [9.2, 6.32, 0.85], "Ti96": [3.43, 4.77, 5.15], "Ti97": [5.09, 0.63, 7.46], "Ti98": [10.49, 5.86, 4.87], "Ti102": [2.17, 3.26, 9.64], "Ti103": [8.44, 3.44, 6.33], "Ti104": [6.6, 8.76, 5.71], "Ti107": [8.81, 10.46, 7.84], "Ni108": [1.0, 9.52, 4.58]}}, {"charge": "−1", "unpaired_electrons": 1, "carriers": "on or beside the defect", "formation_energy_in_r2scan_ev": 9.02, "correction_included_in_hse06_ev": 0.02, "bonds_of_the_added_Ni": "O at 1.81, O at 1.85, O at 1.91, O at 1.94, O at 2.00 Å", "atoms_with_most_spin": [{"atom": "Ni108", "spin": 0.97}], "other_minima": [{"uncorrected_energy_over_this_in_hse06_ev": 0.13, "unpaired_electrons": 3}], "unpaired_electrons_tried_in_either_method": [1, 3], "starts": {"HSE06": 2, "r²SCAN": 26}, "largest_force_ev_per_angstrom": 0.012, "relaxed_positions_of_atoms_that_moved_over_0.15_angstrom": {"O1": [8.79, 3.41, 10.41], "O2": [9.94, 7.33, 10.13], "O3": [4.95, 6.65, 8.83], "O4": [3.08, 1.93, 10.49], "O8": [3.18, 4.56, 2.12], "O11": [1.89, 2.28, 7.87], "O12": [2.81, 6.62, 7.98], "O13": [4.61, 0.8, 5.75], "O14": [10.08, 10.23, 5.17], "O15": [7.87, 7.88, 4.53], "O17": [3.15, 9.45, 0.78], "O20": [10.52, 6.99, 7.57], "O21": [2.1, 7.57, 10.2], "O22": [2.53, 8.99, 3.49], "O24": [3.9, 5.96, 3.99], "O26": [4.01, 0.94, 3.33], "O30": [9.8, 3.55, 7.71], "O31": [1.43, 1.16, 3.75], "O35": [2.08, 4.85, 10.86], "O38": [9.64, 9.39, 8.89], "O39": [1.36, 8.89, 7.8], "O41": [5.01, 3.51, 4.18], "O44": [0.37, 9.1, 0.5], "O47": [2.5, 3.05, 5.23], "O48": [3.71, 4.29, 9.11], "O55": [10.84, 7.5, 4.84], "O56": [3.2, 7.63, 5.82], "O57": [6.14, 6.78, 5.91], "O60": [1.21, 4.56, 8.46], "O61": [6.38, 5.63, 3.2], "O66": [8.44, 1.23, 9.14], "O68": [1.44, 5.39, 6.01], "O69": [10.44, 0.94, 7.75], "O70": [7.57, 6.88, 8.83], "O71": [1.99, 0.0, 5.79], "Ti73": [9.81, 2.92, 0.92], "Ti74": [3.24, 6.01, 9.9], "Ti77": [3.3, 10.79, 10.33], "Ti79": [9.08, 7.72, 8.3], "Ti81": [1.02, 3.68, 6.97], "Ti82": [3.03, 1.3, 4.8], "Ti83": [3.87, 7.86, 4.03], "Ti86": [1.71, 8.54, 1.72], "Ti87": [0.5, 2.73, 3.72], "Ti88": [0.74, 8.63, 9.77], "Ti89": [4.6, 7.06, 7.06], "Ti91": [6.35, 6.51, 10.09], "Ti92": [1.51, 0.15, 7.66], "Ti94": [1.57, 7.12, 6.85], "Ti96": [3.83, 4.43, 5.01], "Ti102": [2.16, 3.35, 9.6], "Ni108": [1.08, 9.83, 4.4]}}, {"charge": "−2", "unpaired_electrons": 2, "carriers": "on or beside the defect", "lowest_of_the_charges_tried_at_fermi_levels": "above 1.69 eV and below 3.57 eV", "formation_energy_in_r2scan_ev": 10.01, "correction_included_in_hse06_ev": 0.08, "bonds_of_the_added_Ni": "O at 1.99, O at 2.01, O at 2.02, O at 2.07, O at 2.08 Å", "atoms_with_most_spin": [{"atom": "Ni108", "spin": 1.74}], "other_minima": [{"uncorrected_energy_over_this_in_hse06_ev": 0.32, "unpaired_electrons": 2}], "unpaired_electrons_tried_in_either_method": [0, 2], "starts": {"HSE06": 2, "r²SCAN": 21}, "largest_force_ev_per_angstrom": 0.04, "relaxed_positions_of_atoms_that_moved_over_0.15_angstrom": {"O1": [8.76, 3.4, 10.4], "O2": [9.91, 7.33, 10.12], "O3": [4.92, 6.66, 8.85], "O4": [3.07, 1.94, 10.52], "O5": [5.84, 9.96, 2.17], "O8": [3.15, 4.56, 2.11], "O11": [1.86, 2.3, 7.93], "O12": [2.8, 6.63, 7.98], "O14": [9.89, 10.27, 5.38], "O15": [7.83, 7.9, 4.5], "O17": [3.14, 9.44, 0.79], "O20": [10.52, 7.02, 7.58], "O21": [2.07, 7.56, 10.19], "O22": [2.5, 8.91, 3.44], "O24": [3.85, 5.96, 3.98], "O26": [3.93, 0.95, 3.37], "O30": [9.79, 3.58, 7.73], "O31": [1.39, 1.24, 3.87], "O33": [9.52, 2.05, 3.6], "O35": [2.05, 4.86, 10.87], "O38": [9.64, 9.39, 8.84], "O39": [1.37, 8.91, 7.8], "O41": [4.97, 3.52, 4.2], "O47": [2.52, 3.11, 5.38], "O48": [3.69, 4.3, 9.12], "O49": [6.74, 1.65, 3.41], "O55": [10.8, 7.53, 4.83], "O56": [3.18, 7.63, 5.82], "O57": [6.12, 6.78, 5.9], "O60": [1.21, 4.59, 8.46], "O61": [6.35, 5.61, 3.2], "O64": [0.74, 3.0, 1.85], "O66": [8.43, 1.22, 9.1], "O68": [1.41, 5.43, 6.01], "O69": [10.43, 0.97, 7.75], "O70": [7.55, 6.87, 8.85], "O71": [2.08, 0.12, 5.91], "Ti73": [9.79, 2.94, 0.9], "Ti74": [3.21, 6.02, 9.91], "Ti77": [3.31, 10.79, 10.36], "Ti78": [4.65, 5.52, 2.08], "Ti81": [1.02, 3.71, 6.98], "Ti82": [3.02, 1.37, 4.87], "Ti83": [3.83, 7.87, 4.01], "Ti85": [5.64, 10.77, 3.81], "Ti86": [1.65, 8.54, 1.72], "Ti87": [0.42, 2.75, 3.73], "Ti88": [0.72, 8.63, 9.75], "Ti89": [4.58, 7.07, 7.07], "Ti92": [1.54, 0.19, 7.7], "Ti94": [1.56, 7.16, 6.86], "Ti96": [3.82, 4.47, 5.04], "Ti101": [8.57, 0.68, 4.46], "Ti102": [2.14, 3.34, 9.62], "Ni108": [1.01, 9.9, 4.49]}}, {"charge": "−3", "unpaired_electrons": 1, "carriers": "some trapped elsewhere in the film", "lowest_of_the_charges_tried_at_fermi_levels": "above 3.57 eV", "formation_energy_in_r2scan_ev": 13.3, "correction_included_in_hse06_ev": 0.28, "bonds_of_the_added_Ni": "O at 1.99, O at 2.01, O at 2.02, O at 2.07, O at 2.08 Å", "atoms_with_most_spin": [{"atom": "Ni108", "spin": 1.74}, {"atom": "Ti107", "spin": -0.86, "from_the_added_atom_angstrom": 4.1, "bonds": "O at 1.98, O at 2.08, O at 2.10, O at 2.10, O at 2.14, O at 2.30, O at 2.31 Å"}], "other_minima": [{"uncorrected_energy_over_this_in_hse06_ev": 0.01, "unpaired_electrons": 3}, {"uncorrected_energy_over_this_in_hse06_ev": 0.79, "unpaired_electrons": 1, "carriers": "on or beside the defect"}], "unpaired_electrons_tried_in_either_method": [1, 3], "starts": {"HSE06": 3, "r²SCAN": 20}, "largest_force_ev_per_angstrom": 0.034, "relaxed_positions_of_atoms_that_moved_over_0.15_angstrom": {"O2": [9.93, 7.26, 10.16], "O3": [4.94, 6.62, 8.84], "O4": [3.07, 1.94, 10.53], "O5": [5.86, 9.95, 2.2], "O6": [5.13, 2.21, 8.01], "O8": [3.16, 4.54, 2.12], "O11": [1.92, 2.33, 7.91], "O12": [2.81, 6.62, 7.98], "O14": [9.88, 10.3, 5.42], "O15": [7.81, 7.91, 4.47], "O17": [3.14, 9.44, 0.8], "O20": [10.55, 6.99, 7.61], "O21": [2.08, 7.54, 10.18], "O22": [2.49, 8.9, 3.45], "O24": [3.86, 5.96, 3.98], "O26": [3.95, 0.94, 3.35], "O30": [9.77, 3.58, 7.73], "O31": [1.39, 1.21, 3.85], "O33": [9.55, 2.06, 3.58], "O35": [2.05, 4.85, 10.87], "O38": [9.69, 9.31, 8.89], "O39": [1.4, 8.91, 7.78], "O41": [4.99, 3.52, 4.2], "O45": [8.35, 1.77, 6.12], "O47": [2.5, 3.09, 5.31], "O48": [3.68, 4.29, 9.12], "O49": [6.76, 1.64, 3.45], "O55": [10.8, 7.54, 4.85], "O56": [3.18, 7.61, 5.82], "O57": [6.12, 6.76, 5.88], "O60": [1.19, 4.58, 8.47], "O61": [6.36, 5.62, 3.18], "O65": [8.18, 8.73, 7.01], "O66": [8.43, 1.23, 9.09], "O68": [1.42, 5.42, 6.01], "O69": [10.5, 1.0, 7.75], "O70": [7.56, 6.85, 8.9], "O71": [2.09, 0.11, 5.91], "O72": [7.01, 3.99, 7.27], "Ti73": [9.8, 2.93, 0.91], "Ti74": [3.2, 6.02, 9.91], "Ti77": [3.33, 10.79, 10.37], "Ti78": [4.65, 5.52, 2.07], "Ti79": [9.08, 7.69, 8.33], "Ti81": [1.01, 3.71, 6.99], "Ti82": [3.03, 1.35, 4.85], "Ti83": [3.84, 7.87, 4.01], "Ti85": [5.65, 10.76, 3.84], "Ti86": [1.65, 8.53, 1.73], "Ti87": [0.45, 2.74, 3.74], "Ti88": [0.71, 8.63, 9.75], "Ti89": [4.58, 7.05, 7.06], "Ti92": [1.55, 0.19, 7.7], "Ti94": [1.57, 7.16, 6.86], "Ti96": [3.81, 4.46, 5.02], "Ti101": [8.56, 0.73, 4.46], "Ti102": [2.14, 3.33, 9.62], "Ti107": [8.88, 10.64, 7.48], "Ni108": [1.0, 9.88, 4.51]}}]}